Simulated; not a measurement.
{"formula": "Pt3Zn8", "space_group": "C2/m", "property": "optical response and colour of a metal", "method": {"name": "r²SCAN", "program": "dft", "known_error": "In our tests on 21 metals, its reflectance near 633 nm missed the measured one by 4 percentage points in the median, but by 19 to 28 in copper, TiN and AuAl₂, and in an earlier test by 38 in VN."}, "notes": ["The spectrum is that of independent particles, without local fields or spin–orbit coupling. The free electrons' damping isn't calculated, but taken as 0.1 eV. The transitions between bands are smeared by 0.1 eV, and their lifetimes, which would smooth peaks and dips, are left out.", "A reflectance is a flat surface's at normal incidence, and the colour is that of its mirror reflection in daylight. They and ε are means over polarisations. The film is free-standing and has that mean ε, and the sunlight is AM1.5G. The sphere is far smaller than the wavelength, and a value for a range is a mean over photon energy.", "The lowest plasmon is taken as the first energy at which ε₁ rises through zero with an ε₂ under 2, or under 5 if that zero is sharp. The strongest peak of energy loss can lie far higher. Over 8 eV ε₁ often grazes zero, so the plasmon can be many eV wide, and another zero could have counted. Its energy hasn't been tested against measurement."], "structure": {"cell": {"a": 8.779, "b": 3.748, "c": 9.576, "beta": 102.42}, "sites": [["Pt", "2a", 0, 0, 0], ["Pt", "4i", 0.1045, 0, 0.6448], ["Zn", "4i", 0.1762, 0, 0.2736], ["Zn", "4i", 0.2738, 0, 0.9101], ["Zn", "4i", 0.3708, 0, 0.545], ["Zn", "4i", 0.4535, 0, 0.1801]], "relaxed_in": "r²SCAN", "starting_structure": "a calculated one from the Alexandria database"}, "values": {"unscreened_plasma_energy_of_free_electrons_eV": 5.91, "least_unscreened_plasma_energy_over_polarisations_eV": 4.72, "polarisation_of_plasmon_and_onset": "in the direction in which the crystal conducts best", "lowest_plasmon_eV": 15.38, "interband_onset_eV": null, "reflectance_percent": {"450 nm": 55, "550 nm": 52, "633 nm": 56, "650 nm": 58}, "permittivity_at_633_nm": {"ε1": -1.9, "ε2": 14}, "interband_ε2": {"0.5 eV": 62, "0.75 eV": 48, "1 eV": 40, "1.25 eV": 29, "1.5 eV": 17, "2 eV": 14, "3 eV": 14, "5 eV": 7.6}, "plasmonic_quality_−ε1/ε2_at_633_nm": 0.13, "colour_CIELAB": {"L*": 78, "a*": 2, "b*": -2, "C*": 3}, "sunlight_absorbed_by_an_opaque_piece_percent": 35, "daylight_through_a_10_nm_film_percent": 26, "width_of_hyperbolic_range_eV": 0.0, "absorption_of_a_small_sphere_in_water_um2_per_um3": {"400 to 700 nm": 16, "700 to 1350 nm": 4.5}, "mean_interband_ε2_from_800_to_2500_nm": 38}, "ground_state": {"method": "r²SCAN", "program": "dft", "energy_above_hull_meV_per_atom": 3, "magnetic_order": "none"}, "notes_on_the_results": {"notes": ["The free electrons' plasma energy is 5.91 eV (6.5 along b, 6.4 at 32° from c and 4.7 at 45° from a). The plasmon is given for light polarised in the direction in which the crystal conducts best. With the transitions between bands, the lowest plasmon lies at 15.38 eV, where that polarisation's ε₁ rises through zero and ε₂, with the free electrons' part, is 1.2.", "Up to 8 eV, the mean ε₂ of the transitions between bands has a local peak of 19 at 2.4 eV. For light polarised in the direction in which the crystal conducts best, the ε₂ of the transitions between bands is already over 1 at 0.3 eV, the lowest energy that is looked at, so no onset is given. A clear window, in which it stays under 1 just above the plasmon, is looked for only where the plasmon lies under 5 eV.", "At 633 nm, by axis, ε is −8.4 + 13i along b, −6.7 + 12i at 21° from c and 9.3 + 18i at 33° from a. Depending on the polarisation, the reflectance runs from 47 to 63%, a contrast of 16 points.", "The absorption of a small sphere of it in water has no strong, clear peak between 0.5 and 5 eV, but rises to 70 μm² per μm³ by 5 eV. The sphere's plasmon needs ε₁ near −3.5 and a small ε₂.", "From 1.60 eV to 2.53 eV, ε₁ is negative for one polarisation and positive for another. But to count as hyperbolic it has to be larger in size than ε₂ in both, and no such range is 0.05 eV wide. Within that stretch it comes nearest at 1.92 eV, where ε is −9.1 + 13i along b and 9.0 + 17i at 33° from a."]}, "run_times": {"this_property": ["r²SCAN single point with independent-particle optics (11 atoms, 450 k-points, 225-point k-mesh for the optics, 140 bands, k·p interpolation between the k-points): 59 s on 16 vCPUs (AMD EPYC)."]}}